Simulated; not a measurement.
{"material": "amorphous SiO₂/largely crystalline HfO₂ with an oxide layer of 50% Hg and 50% Mo", "family": "dipole layers between amorphous silica and largely crystalline hafnia", "design": {"dopant": "Mo", "codopant": "Hg", "share": 50}, "added_cations_1e14_per_cm2": {"Hg": 3.63, "Mo": 3.63}, "method": "Learned potentials made this structure. NEP89 quenched the two films, and PET-MAD relaxed them, and then, with every mass set to 25 u, melted the middle of the stack at 5000 K, held it at 3200 K for 4.5 ps, cooled it to 1400 K in 9 ps and then to 100 K, and relaxed it. r²SCAN at 500 eV (PAW, Γ point, dipole correction) then relaxed it for up to 12 steps, towards 0.12 eV/Å. Atoms tagged 0 stayed where the potentials put them, and those tagged 2 moved as one body. The undoped stacks' and crystalline oxides' values were calculated beforehand in the DFT code, with the same PAW files. A threshold shift is the vacuum step of a blank, which is the same stack with a layer of HfO₂, less this stack's.", "check_against_measurements": "This method missed its check: for six elements, differences between mean shifts were 0.32 V off, where 0.25 was allowed and predicting no change gives 0.44. That supports a large change's direction, and not its size. The other quantities are unchecked. No measured shift was compared for Hg. No measured shift was compared for Mo.", "limits": "There is no silicon channel, gate metal or fixed charge, and the layer was put at the interface by hand. The potentials have no explicit long-range electrostatics. PET-MAD's energies favour large dipoles more than r²SCAN's do, so it probably exaggerates differences between layers. The slab's free faces can set its gap. The melt's height is fixed by an assumed volume for each oxide, which the added thickness mostly repeats.", "note": "This is one small glass. Its step scatters from glass to glass by 0.6 to 1.2 V, depending on the layer, so only the mean of many is a prediction. A state's shares are as the DFT code divides it among the atoms, and another division would give other shares.", "zero_of_the_shifts": "The blank only adds HfO₂ to HfO₂, which should shift nothing, yet its vacuum step lies 0.26 ± 0.05 V from that of the stack with no layer, for an unknown cause. So the zero of these shifts is unsure by about that much, and those from the blank were mostly more negative than the measured ones.", "threshold_shift_of_all_cells_V": {"mean": -0.669, "standard_error": 0.073, "cells": 98, "mean_from_the_stack_with_no_layer": -0.416}, "r2SCAN": {"vacuum_step_hafnia_less_silica_eV": -0.104, "slab_gap_eV": 1.79, "highest_filled_state_shares": {"O": 0.95, "Si": 0.0, "Hf": 0.05, "Mo": 0.0, "Hg": 0.0}, "lowest_empty_state_shares": {"O": 0.44, "Si": 0.0, "Hf": 0.03, "Mo": 0.09, "Hg": 0.43}, "threshold_shift_V": -0.923, "largest_force_left_eV_per_angstrom": 1.845, "dopants": {"Hg": {"effective_coordination_number": 2.84, "oxygen_bond_angstrom": 2.117, "share_of_its_oxygens_on_Si": 0.18, "share_of_its_oxygens_on_Hf": 0.55}, "Mo": {"effective_coordination_number": 4.12, "oxygen_bond_angstrom": 1.803, "share_of_its_oxygens_on_Si": 0.05, "share_of_its_oxygens_on_Hf": 0.74}}, "Si_O_Si_bridges": 46, "oxygens_on_one_Si": 4, "O_O_bonds": 0}, "structure_from_the_learned_potentials": {"cell_angstrom": [10.5, 10.5, 30.0], "elements": "O Si O Si O O O O O O Si O Si O O O O Si O Si O O O Si O O Si O O O O Si Si Si O O Si O Si O O O O O O O Si Si Si O Si O Si Si O Si O O O O Si O Si Si O O O O O O Si O O Hf O O O O O O O Hf O O Hf O O Hf Hf Hf Hf O O O O O Hf O O O O O Hf O Hf Hf Hf O Hf O Hf Hf O O O Hf O Hf Hf O O O O Hf O O O O O O Hf O O Hf O O Hf O O Hf Hf O O O Mo O O O O O O Hg Hg Mo O O Hg O O O O Mo O O Hg O O Mo", "tags": "100011000101101101011011100110011111000111001110001001111000010000000100112112122211122211122211212112212121122112112112212212222112221121122211111111111111111111111111", "positions_angstrom": [[1.018, 3.863, 9.764], [8.499, 0.38, 6.444], [6.005, 5.307, 8.036], [9.253, 5.872, 6.979], [6.663, 1.663, 12.095], [6.778, 3.571, 10.075], [2.183, 1.842, 8.225], [8.112, 10.235, 7.887], [0.698, 2.908, 6.304], [6.151, 9.006, 9.234], [9.8, 2.844, 7.151], [8.933, 5.319, 10.367], [1.008, 2.29, 9.286], [5.594, 0.103, 7.418], [2.557, 4.314, 11.746], [9.097, 0.762, 11.098], [1.512, 9.627, 7.893], [6.381, 8.479, 10.738], [10.091, 1.973, 8.488], [8.636, 6.814, 9.824], [4.299, 4.085, 9.674], [7.318, 10.379, 5.432], [6.82, 0.945, 9.76], [4.033, 4.642, 11.18], [7.255, 9.551, 11.596], [7.854, 5.862, 6.147], [1.434, 7.113, 6.13], [0.682, 9.475, 11.516], [2.872, 8.299, 9.859], [1.994, 0.681, 5.864], [9.397, 4.352, 7.518], [0.309, 7.843, 11.534], [0.143, 0.504, 11.524], [1.129, 4.8, 11.123], [6.343, 5.426, 19.133], [4.977, 8.502, 11.501], [5.011, 2.874, 6.229], [5.503, 6.865, 5.929], [4.252, 7.87, 5.937], [7.126, 7.082, 10.392], [2.662, 7.978, 12.558], [1.131, 1.302, 10.528], [9.069, 6.907, 8.242], [4.816, 9.271, 5.221], [9.539, 7.935, 10.535], [4.104, 6.235, 11.076], [6.582, 3.235, 11.672], [2.5, 8.381, 8.285], [2.096, 2.129, 6.62], [8.59, 2.023, 6.422], [3.565, 7.751, 11.263], [5.71, 4.23, 5.648], [5.738, 3.947, 8.912], [8.929, 4.95, 11.957], [10.457, 4.417, 12.193], [7.503, 0.594, 11.201], [1.067, 6.441, 10.922], [1.685, 7.072, 7.749], [0.053, 6.23, 6.011], [9.991, 10.393, 6.138], [1.025, 9.971, 6.363], [5.182, 3.939, 12.12], [6.66, 10.376, 8.6], [6.28, 5.552, 6.435], [3.852, 8.416, 7.403], [5.303, 1.534, 5.347], [3.381, 3.003, 6.195], [5.571, 2.79, 7.774], [1.128, 8.597, 5.535], [0.252, 1.307, 12.922], [5.718, 0.02, 5.794], [2.946, 6.941, 5.444], [9.954, 9.134, 19.745], [9.853, 7.236, 20.791], [6.492, 9.246, 22.959], [9.443, 5.55, 16.569], [1.231, 5.26, 21.098], [6.49, 4.0, 22.961], [8.452, 6.23, 12.813], [8.243, 3.674, 24.772], [8.242, 8.925, 24.772], [4.74, 5.114, 23.254], [1.227, 0.003, 21.191], [1.962, 7.327, 18.707], [9.931, 0.937, 20.443], [9.991, 9.248, 22.956], [1.249, 1.231, 24.719], [8.241, 10.363, 23.246], [1.532, 8.401, 14.231], [2.865, 6.516, 20.572], [6.772, 1.512, 20.697], [9.994, 1.273, 22.765], [4.743, 1.231, 24.718], [2.988, 4.001, 22.961], [4.949, 0.26, 21.149], [10.086, 6.002, 19.167], [4.742, 10.362, 23.247], [1.728, 9.407, 17.25], [1.239, 3.672, 24.779], [7.914, 3.778, 12.372], [5.38, 2.982, 20.39], [6.491, 6.524, 22.769], [2.991, 7.778, 24.351], [8.008, 7.783, 21.031], [2.991, 2.525, 24.346], [5.079, 9.64, 19.438], [9.992, 2.527, 24.347], [5.313, 3.593, 17.578], [1.417, 9.227, 19.379], [1.237, 8.925, 24.773], [1.241, 5.112, 23.254], [10.057, 4.108, 20.308], [0.835, 2.582, 20.911], [2.994, 1.278, 22.759], [8.197, 0.109, 21.2], [1.451, 2.546, 17.515], [4.737, 3.672, 24.775], [2.548, 1.487, 20.543], [0.847, 6.207, 17.389], [9.994, 3.997, 22.96], [8.234, 1.235, 24.716], [6.754, 8.382, 18.893], [1.247, 6.484, 24.723], [1.24, 10.364, 23.246], [10.185, 3.291, 18.439], [2.996, 6.528, 22.767], [2.99, 9.252, 22.964], [9.991, 6.523, 22.769], [8.243, 6.483, 24.725], [1.398, 7.928, 21.003], [6.344, 6.789, 20.646], [6.49, 1.274, 22.76], [4.742, 8.921, 24.772], [6.492, 7.775, 24.351], [8.584, 2.566, 20.491], [8.55, 5.255, 21.139], [9.992, 7.78, 24.348], [6.401, 0.568, 19.01], [9.185, 8.2, 17.414], [6.489, 2.526, 24.344], [8.243, 5.113, 23.252], [4.742, 6.481, 24.729], [7.422, 9.976, 16.598], [4.616, 7.881, 20.427], [4.659, 4.035, 19.078], [3.262, 9.537, 14.914], [3.064, 2.847, 19.076], [1.315, 2.699, 15.1], [0.572, 10.072, 14.664], [1.276, 7.108, 15.664], [3.178, 10.307, 19.404], [3.555, 1.295, 12.974], [8.583, 2.139, 17.157], [3.2, 10.09, 16.594], [1.096, 1.004, 19.019], [3.098, 1.358, 16.729], [9.016, 6.027, 14.689], [4.683, 5.419, 21.163], [4.62, 9.399, 17.393], [0.095, 7.6, 13.103], [0.272, 1.087, 16.636], [8.107, 9.408, 18.04], [1.692, 4.51, 17.195], [8.963, 2.103, 15.01], [7.875, 5.535, 17.851], [8.917, 0.556, 18.592], [3.576, 5.449, 18.906], [0.143, 1.422, 14.821]]}, "structure_after_r2SCAN": {"cell_angstrom": [10.5, 10.5, 30.0], "elements": "O Si O Si O O O O O O Si O Si O O O O Si O Si O O O Si O O Si O O O O Si Si Si O O Si O Si O O O O O O O Si Si Si O Si O Si Si O Si O O O O Si O Si Si O O O O O O Si O O Hf O O O O O O O Hf O O Hf O O Hf Hf Hf Hf O O O O O Hf O O O O O Hf O Hf Hf Hf O Hf O Hf Hf O O O Hf O Hf Hf O O O O Hf O O O O O O Hf O O Hf O O Hf O O Hf Hf O O O Mo O O O O O O Hg Hg Mo O O Hg O O O O Mo O O Hg O O Mo", "tags": "100011000101101101011011100110011111000111001110001001111000010000000100112112122211122211122211212112212121122112112112212212222112221121122211111111111111111111111111", "positions_angstrom": [[1.075, 3.874, 9.68], [8.499, 0.38, 6.444], [6.005, 5.307, 8.036], [9.253, 5.872, 6.979], [6.653, 1.663, 12.087], [6.783, 3.596, 10.076], [2.183, 1.842, 8.225], [8.112, 10.235, 7.887], [0.698, 2.908, 6.304], [6.194, 8.991, 9.232], [9.8, 2.844, 7.151], [9.012, 5.309, 10.435], [1.004, 2.266, 9.287], [5.594, 0.103, 7.418], [2.621, 4.334, 11.667], [9.141, 0.835, 11.287], [1.512, 9.627, 7.893], [6.467, 8.478, 10.73], [10.091, 1.973, 8.488], [8.707, 6.796, 9.854], [4.292, 4.049, 9.646], [7.318, 10.379, 5.432], [6.887, 0.932, 9.769], [4.126, 4.692, 11.106], [7.354, 9.544, 11.571], [7.854, 5.862, 6.147], [1.434, 7.113, 6.13], [0.715, 9.449, 11.502], [2.914, 8.346, 9.849], [1.994, 0.681, 5.864], [9.397, 4.352, 7.518], [0.412, 7.822, 11.621], [0.205, 0.483, 11.661], [1.128, 4.814, 11.008], [7.428, 4.799, 19.365], [5.065, 8.5, 11.496], [5.011, 2.874, 6.229], [5.503, 6.865, 5.929], [4.252, 7.87, 5.937], [7.194, 7.066, 10.415], [2.765, 7.915, 12.507], [1.099, 1.407, 10.644], [9.069, 6.907, 8.242], [4.816, 9.271, 5.221], [9.605, 7.86, 10.639], [4.151, 6.259, 10.945], [6.624, 3.229, 11.667], [2.5, 8.381, 8.285], [2.096, 2.129, 6.62], [8.59, 2.023, 6.422], [3.652, 7.79, 11.208], [5.71, 4.23, 5.648], [5.738, 3.947, 8.912], [9.03, 4.903, 12.023], [10.568, 4.306, 12.137], [7.56, 0.604, 11.228], [1.144, 6.425, 10.892], [1.685, 7.072, 7.749], [0.053, 6.23, 6.011], [9.991, 10.393, 6.138], [1.025, 9.971, 6.363], [5.216, 3.987, 12.111], [6.66, 10.376, 8.6], [6.28, 5.552, 6.435], [3.852, 8.416, 7.403], [5.303, 1.534, 5.347], [3.381, 3.003, 6.195], [5.571, 2.79, 7.774], [1.128, 8.597, 5.535], [0.493, 1.011, 13.14], [5.718, 0.02, 5.794], [2.946, 6.941, 5.444], [11.058, 8.526, 19.89], [10.955, 6.638, 20.94], [7.574, 8.584, 23.075], [10.254, 4.981, 16.511], [2.267, 4.671, 21.19], [7.572, 3.338, 23.076], [8.722, 6.073, 13.045], [9.324, 3.012, 24.887], [9.324, 8.263, 24.888], [5.822, 4.452, 23.37], [2.297, -0.586, 21.307], [2.955, 6.769, 18.723], [10.972, 0.296, 20.564], [11.073, 8.586, 23.072], [2.33, 0.569, 24.835], [9.322, 9.701, 23.362], [1.924, 8.031, 14.362], [3.938, 5.902, 20.664], [7.778, 0.842, 20.848], [11.076, 0.611, 22.881], [5.824, 0.569, 24.834], [4.07, 3.339, 23.077], [6.171, -0.576, 21.228], [11.069, 5.401, 19.293], [5.824, 9.7, 23.363], [2.551, 8.939, 17.372], [2.321, 3.01, 24.895], [7.96, 3.759, 12.353], [6.131, 2.184, 20.737], [7.573, 5.862, 22.885], [4.072, 7.116, 24.467], [9.124, 7.199, 21.149], [4.072, 1.863, 24.462], [6.129, 9.053, 19.424], [11.073, 1.865, 24.463], [6.633, 2.849, 18.044], [2.517, 8.663, 19.515], [2.319, 8.263, 24.889], [2.323, 4.45, 23.37], [11.048, 3.52, 20.466], [1.859, 1.992, 20.991], [4.076, 0.616, 22.875], [9.229, -0.523, 21.292], [2.394, 2.128, 17.87], [5.819, 3.01, 24.891], [3.592, 0.947, 20.692], [1.669, 5.781, 17.5], [11.076, 3.335, 23.076], [9.316, 0.573, 24.832], [7.864, 7.813, 18.99], [2.329, 5.822, 24.839], [2.322, 9.702, 23.362], [11.06, 2.727, 18.6], [4.078, 5.866, 22.882], [4.072, 8.59, 23.08], [11.073, 5.861, 22.885], [9.325, 5.821, 24.84], [2.542, 7.327, 21.097], [7.477, 6.234, 20.804], [7.571, 0.612, 22.876], [5.824, 8.259, 24.888], [7.574, 7.113, 24.467], [9.566, 1.914, 20.556], [9.559, 4.61, 21.281], [11.073, 7.118, 24.464], [7.397, 0.075, 19.022], [10.437, 7.447, 17.587], [7.571, 1.864, 24.46], [9.325, 4.451, 23.367], [5.823, 5.819, 24.844], [8.61, 9.137, 16.68], [5.683, 7.222, 20.405], [5.78, 3.457, 19.436], [3.676, 9.151, 14.892], [4.054, 2.308, 19.223], [1.761, 2.258, 15.021], [0.679, 9.54, 14.951], [1.954, 6.592, 15.595], [4.251, 9.785, 19.542], [2.327, 3.056, 13.282], [9.013, 1.706, 17.869], [3.952, 9.639, 16.594], [2.087, 0.413, 19.127], [3.823, 0.896, 16.763], [9.53, 5.707, 14.816], [5.765, 4.738, 21.223], [5.422, 8.957, 17.301], [0.362, 7.479, 13.182], [1.125, 0.905, 16.713], [9.313, 8.692, 18.148], [2.522, 4.043, 17.338], [9.304, 1.372, 15.505], [8.83, 4.886, 17.93], [10.009, -0.146, 18.628], [4.624, 4.766, 19.024], [0.414, 0.821, 15.123]]}, "run_times": ["melt and quench of 2 cells with the learned potential PET-MAD, 64 runs (168 atoms): 3,523 to 6,731 s each on 4 vCPUs (AMD EPYC, Intel Xeon).", "r²SCAN relaxation, 121 runs (168 atoms): 166 to 1,417 s each on 16 vCPUs (AMD EPYC, Intel Xeon).", "HSE06 single point, 3 runs (168 atoms): 482 to 1,076 s each on 16 vCPUs (AMD EPYC, Intel Xeon)."]}